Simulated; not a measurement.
{"formula": "Ta0.25Ti0.75B2", "space_group": "P6/mmm", "property": "random alloy", "of": {"alloy": "Ta1-xTixB2", "x": 0.75}, "method": {"name": "r²SCAN on a special quasirandom cell of 60 atoms, at 0 K and without the entropy of mixing", "program": "The DFT code, and icet 4.0 for the arrangement", "known_error": "We have no test on such alloys, and in our tests on eight alloys of two metals, the mixing energy missed the measured or fitted one by 17 meV per atom on average, and by 48 in Cu–Au."}, "notes": ["The distances are means over each shared site's 12 nearest atoms.", "Our list of phases has no other structure of this formula, so none was compared."], "caution": "Some of these results are doubtful; see the notes after them.", "structure": {"cell": {"a": 3.043, "c": 3.239}, "sites": [[{"Ta": 0.25, "Ti": 0.75}, "1a", 0, 0, 0], ["B", "2d", "1/3", "2/3", 0.5]], "relaxed_in": "r²SCAN", "starting_structure": "one between the relaxed TaB2 and TiB2, both begun in the structure of TaB2, which is a measured one from the Crystallography Open Database"}, "values": {"mixing_energy_meV_per_atom": -29.5, "interaction_parameter_eV_per_shared_site": -0.472, "formation_energy_eV_per_atom": -1.036, "net_spin_moment_μB_per_atom": 0.0, "density_g_per_cm3": 6.57, "volume_Å3_per_atom": 8.66, "volume_above_vegards_law_percent": 0.0, "mean_nearest_neighbour_distances_Å": {"Ta–B": 2.4, "Ti–B": 2.38}}, "ground_state": {"method": "r²SCAN", "program": "dft", "energy_above_hull_meV_per_atom": 0}, "notes_on_the_results": {"notes": ["Among measured and predicted phases the hull is of Ti2TaB6 (P6/mmm) and TiB2 (P6/mmm), and lies 28 meV per atom below the end members in this structure, from which the mixing energy is taken. The alloy lies below that hull.", "The mixing energy takes the end members on the cell's own k-points, and would be −29.5 meV per atom with them on their usual meshes. In our tests on small cells of metals, the k-points left errors of up to 4 meV per atom in the mixing energy.", "Neither end member was found to have moments, and the cell was started with parallel spins on Ta. Another cell, which was started without spin, gave a mixing energy of −29.5 meV per atom, at x = 0.75. No other start was tried, so a lower state may exist.", "The cell ended with next to no moment.", "The structure is the supercell's average, in TaB2's symmetry, and the atoms lie up to 0.04 Å from its sites. A learned potential took the relaxation's first steps, and DFT finished it.", "The formation energy is relative to bcc Ta, ω-Ti (lower in r²SCAN than its usual form) and α-rhombohedral B."]}, "run_times": {"this_property": ["r²SCAN single point, 10 runs (3 atoms): from 3 s (448 k-points, spin-polarised) to 25 s (3,600 k-points) on 4 vCPUs, summing to 88 s.", "r²SCAN single point, 2 runs (60 atoms, 180 k-points): 2.4 to 2.9 min each on 16 vCPUs (AMD EPYC).", "r²SCAN relaxation, 3 runs (3 atoms): from 4 s (1,584 k-points, 5 steps) to 16 s (10,164 k-points, 7 steps) on 4 vCPUs, summing to 28 s.", "r²SCAN relaxation (3 atoms, 8,820 k-points, 6 steps): 3 s on one H100 GPU.", "r²SCAN relaxation, 3 runs (60 atoms, 96 k-points, 4 steps): from 2.1 min to 4.2 min (spin-polarised) on 16 vCPUs (AMD EPYC), summing to 9.8 min.", "r²SCAN single point with band energies, 2 runs (3 atoms, 2,028 k-points): 5 s (bands at 540 k-points) and 10 s (bands at 580 k-points) on 4 vCPUs.", "r²SCAN single point with density of states (3 atoms, 6,137 k-points): 4 s on 4 vCPUs (AMD EPYC 9R05).", "r²SCAN+SOC single point with density of states (3 atoms, 6,137 k-points): 3 s on one H100 GPU.", "The learned potential PET-MAD, first guess at the structure, which DFT may not use (3 atoms): 9 s on 4 vCPUs (Intel Xeon).", "The learned potential PET-OMat, relaxations of the shaken end members, with the choice of their supercell (60 atoms): 14 s on 4 vCPUs (Intel Xeon).", "icet and the learned potential PET-OMat, search for a special quasirandom structure, and its relaxation to start DFT from (60 atoms): 14 s on 4 vCPUs (Intel Xeon).", "Together these used 4.2 vCPU-hours and 6 s of an H100.", "Of these, the runs added for a random alloy's supercell (methods run: r²SCAN, a learned potential) used 4.2 vCPU-hours and 3 s of an H100.", "A calculation may also rest on runs that weren't added for it.", "Its runs, timed or not, include those on its pure end members."]}}